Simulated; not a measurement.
{"formula": "Mg3Rh2Ga", "space_group": "Fd-3m", "property": "optical response and colour of a metal", "method": {"name": "r²SCAN", "program": "dft", "known_error": "In our tests on 21 metals, its reflectance near 633 nm missed the measured one by 4 percentage points in the median, but by 19 to 28 in copper, TiN and AuAl₂, and in an earlier test by 38 in VN."}, "notes": ["The spectrum is that of independent particles, without local fields or spin–orbit coupling. The free electrons' damping isn't calculated, but taken as 0.1 eV. The transitions between bands are smeared by 0.1 eV, and their lifetimes, which would smooth peaks and dips, are left out.", "A reflectance is a flat surface's at normal incidence, and the colour is that of its mirror reflection in daylight. They and ε are means over polarisations. The film is free-standing and has that mean ε, and the sunlight is AM1.5G. The sphere is far smaller than the wavelength, and a value for a range is a mean over photon energy. The dip is the lowest clear local minimum from 390 to 750 nm, and its place is only rough.", "The lowest plasmon is taken as the first energy at which ε₁ rises through zero with an ε₂ under 2, or under 5 if that zero is sharp. The strongest peak of energy loss can lie far higher. Over 8 eV ε₁ often grazes zero, so the plasmon can be many eV wide, and another zero could have counted. Its energy hasn't been tested against measurement."], "values": {"unscreened_plasma_energy_of_free_electrons_eV": 3.05, "lowest_plasmon_eV": 15.74, "interband_onset_eV": null, "reflectance_percent": {"450 nm": 60, "550 nm": 54, "633 nm": 56, "650 nm": 56}, "permittivity_at_633_nm": {"ε1": -3.5, "ε2": 19}, "dip_in_reflectance": {"wavelength_nm": 530, "reflectance_percent": 53}, "interband_ε2": {"0.5 eV": 82, "0.75 eV": 57, "1 eV": 33, "1.25 eV": 35, "1.5 eV": 28, "2 eV": 19, "3 eV": 11, "5 eV": 5.4}, "plasmonic_quality_−ε1/ε2_at_633_nm": 0.19, "colour_CIELAB": {"L*": 79, "a*": 3, "b*": -4, "C*": 5}, "sunlight_absorbed_by_an_opaque_piece_percent": 38, "daylight_through_a_10_nm_film_percent": 25, "absorption_of_a_small_sphere_in_water_um2_per_um3": {"400 to 700 nm": 17, "700 to 1350 nm": 4.9}, "mean_interband_ε2_from_800_to_2500_nm": 45}, "structure": {"origin_choice": 2, "cell": {"a": 11.702}, "sites": [["Mg", "48f", 0.4258, 0.125, 0.125], ["Rh", "32e", 0.2129, 0.2129, 0.2129], ["Ga", "16c", 0, 0, 0]], "relaxed_in": "r²SCAN", "starting_structure": "a guess, made by putting other elements into another crystal's structure, and relaxing or resizing it with learned potentials"}, "ground_state": {"method": "r²SCAN", "program": "dft", "energy_above_hull_meV_per_atom": 0, "magnetic_order": "none"}, "notes_on_the_results": {"notes": ["With the transitions between bands, the lowest plasmon lies at 15.74 eV, where the mean ε₁ rises through zero and ε₂, with the free electrons' part, is 0.93.", "The mean ε₂ of the transitions between bands is already over 1 at 0.3 eV, the lowest energy that is looked at, so no onset is given. A clear window, in which it stays under 1 just above the plasmon, is looked for only where the plasmon lies under 5 eV.", "The absorption of a small sphere of it in water has no strong, clear peak between 0.5 and 5 eV, but rises to 99 μm² per μm³ by 5 eV. The sphere's plasmon needs ε₁ near −3.5 and a small ε₂."]}, "run_times": {"this_property": ["r²SCAN single point with independent-particle optics (24 atoms, 6×6×6 k-mesh, 314 bands, k·p interpolation between the k-points): 4.5 min on 4 vCPUs (Intel Xeon)."]}}